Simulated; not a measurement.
{"formula": "Bi2O2(TeO3)", "space_group": "Aem2", "property": "point defect", "of": {"defect": "F on O's site", "site": ["O", "4c", 0.2095, 0.25, 0.3492]}, "method": {"name": "HSE06 supercell at one k-point, with the atoms held where r²SCAN+rVV10 left them after a search in PBEsol, and corrected for its size", "program": "VASP 6.6.1, with our DFT code for the band gap and the permittivities, and pydefect 0.10.1 for the correction", "known_error": "Twenty donors' levels were 0.13 eV from measured ones on average, but the eight deeper than 0.1 eV were 0.3 off and the worst 1.2."}, "notes": ["Only the nearest neighbours are listed, so longer bonds may be left out.", "In such a compound of Bi, HSE06's gap may be too wide as well as too narrow, and the levels' depths err with it.", "The remaining notes are on the crystal's structure and ground state.", "Without spin–orbit coupling, a wide gap in r²SCAN+rVV10 of an oxide of Bi is typically within about 10% of the measured edge of absorption."], "values": {"host_band_gap_eV": 3.14, "stable_charges": [1, -1], "transition_levels": [{"charges": "+1/-1", "above_valence_band_eV": 2.88, "below_conduction_band_eV": 0.26}]}, "structure": {"cell": {"a": 11.542, "b": 16.442, "c": 5.497}, "sites": [["Bi", "4c", 0.1208, 0.25, 0], ["Bi", "4c", 0.3763, 0.25, 0.4822], ["Bi", "8d", 0.1088, 0.085, 0.4682], ["Te", "8d", 0.3685, 0.0797, 0.9602], ["O", "4a", 0, 0, 0.2671], ["O", "4c", 0.2095, 0.25, 0.3492], ["O", "8d", 0.0186, 0.1606, 0.1884], ["O", "8d", 0.2349, 0.0454, 0.1216], ["O", "8d", 0.2965, 0.1593, 0.7682], ["O", "8d", 0.4336, 0.1449, 0.2061]], "relaxed_in": "r²SCAN+rVV10", "starting_structure": "a measured one from the Crystallography Open Database"}, "ground_state": {"method": "r²SCAN+rVV10", "program": "our DFT code", "energy_above_hull_meV_per_atom": 0, "magnetic_order": "none"}, "notes_on_the_results": {"notes": ["Charges from +1 to −1 were calculated, in a supercell of 96 atoms whose images lie 11.5 Å apart. There, at one mean-value k-point, away from Γ, VASP relaxed eleven defect structures with PBEsol, and then, with r²SCAN+rVV10, the best at each charge that the defect held. A relaxation stops, often at its first step in the second functional, once it is predicted to gain under 4 meV more in the first or 8 meV in the second, and that gain is counted. One that runs out of steps may have up to 50 meV left. The size correction (after Kumagai and Oba) uses a static permittivity of 17 to 51 by axis. Of three sites it is on the one that is lowest at a charge of +1, by 0.08 and 0.63 eV in PBEsol. Its other charges were started only there, and on another site its levels may differ. Of the six sites that O has, only three were calculated.", "VASP then ran HSE06 on two of the defect's structures and on the perfect cell, with the atoms held. Those are the states that were stable in r²SCAN or might become so, and the hybrid hasn't tested any other charge. The valence-band top is the perfect cell's highest level, moved by r²SCAN's step from its k-point to the true top, and the gap of 3.1 eV is HSE06's by our DFT code. These values leave out spin–orbit coupling, which narrows the ground state's gap by 0.07 eV.", "As the Fermi level rises through the gap, the defect's charge goes from +1 to −1. (+1/−1) lies 2.88 eV above the valence-band top and 0.26 eV below the conduction-band bottom. It takes more than one electron at once (negative U), and there the charge 0 lies 0.25 eV higher by a hydrogen-like estimate.", "Counting from the valence-band top, the study from r²SCAN+rVV10's energies, in the same gap, has (+1/−1) at 2.73 eV.", "At a charge of +1, it has 2 Bi at 2.19 to 2.50 Å, where O had 2 Bi at 2.06 to 2.18 Å. At a charge of −1, it has 2 Bi at 2.32 to 2.39 Å and 2 O at 2.73 Å, where O had 2 Bi at 2.06 to 2.18 Å and 2 O at 2.79 to 2.92 Å, and one O atom has moved 1.0 Å towards the defect's site.", "At a charge of −1 the extra electrons spread widely from each of the search's usual starting structures that settled in PBEsol, whose conduction band lies too low. So four distorted starting structures were relaxed again at a k-point where that band lies 0.34 eV higher. The lowest structure that kept those electrons localised was relaxed in r²SCAN+rVV10 at the usual k-point, and kept them there too."]}, "run_times": {"this_property": ["Our DFT code, r²SCAN single point (32 atoms, 24 k-points): 40 s on 4 vCPUs (Intel Xeon 6975P-C).", "Our DFT code, r²SCAN single point (32 atoms, 96 k-points): 19 s on 16 vCPUs (AMD EPYC).", "Our DFT code, r²SCAN single point with band energies, 3 runs (32 atoms): from 35 s (48 k-points, bands at 4 k-points) to 1.9 min (24 k-points, bands at 28 k-points) on 4 vCPUs, summing to 3.4 min.", "Our DFT code, HSE06 single point with band energies (32 atoms, 24 k-points, bands at 1 k-point): 2.4 min on 32 vCPUs (AMD EPYC).", "Our DFT code, r²SCAN DFPT Γ-point phonons, permittivity and Born charges with their ground state (32 atoms, 45 k-points, further k-points of its own for the field's response): 11 s on one H100 GPU.", "Our DFT code, r²SCAN DFPT Γ-point phonons with their ground state (32 atoms, 120 k-points): 6.2 min on 16 vCPUs (AMD EPYC).", "pydefect, finite-size charge corrections, 13 runs: 2 to 4 s each on 4 vCPUs, summing to 33 s.", "Its runs, timed or not, include those on the perfect crystal, and the semilocal search for the defect's structures."]}}